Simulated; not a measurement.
{"formula": "Sr3LaV2O8", "space_group": "Amm2", "property": "orbital make-up of the electronic states", "method": {"name": "r²SCAN+U (U = 1 eV on V), with Löwdin's projections of the states", "program": "our DFT code", "known_error": "In our tests on eleven compounds of Cr to Ni, VASP's U, which acts on other orbitals than our DFT code's, gave the d states 1 to 9 points more of the valence edge, in one made the lowest empty state another band's, and moved the d states' centre up by up to 0.4 eV and the anion's p down by up to 0.6 in the five where those were compared, while another choice of orbitals often changes a share by 10 to 60% of itself."}, "notes": ["Our DFT code projects the states on free atoms' orbitals, made orthogonal by Löwdin's method, and our own script averages over energy, so counts and shares are approximate.", "A shell's centre is the mean energy of the middle 80% of its filled states, over all its element's atoms, and its marks are the means around their 10% and 90% points. Its count includes its share of the bonds, so a formally empty shell has one too.", "What a shell has below the lowest energy that is counted, as in the 2s bands of N, O and F, is left out, so its count can be short.", "Energies are from the valence-band top, and states are counted down to −12 eV. A shell may have gaps between its marks, so its centre is a mean and needn't be a level. Weight in a distant band can pull a mark far out, and the centre too.", "The U lowers the filled states of the shell that it acts on and raises the empty ones, so these figures depend on its size.", "The shares of the highest filled and the lowest empty state are means over any states that are degenerate with them. Those within 0.3 eV can differ, since a flatter band nearby can outweigh that state.", "The rest of the states lies in shells that aren't named, such as most elements' outer s, or in no orbital, as between the atoms. Most metals' empty p shells aren't projected on, so their neighbours' counts and shares take in part of that weight.", "The empty d shell of Sr is projected on for the shares, and not for the counts.", "The d shells of Sr and La are wide enough to take in part of the neighbours' states, so their weight in the filled states can be too high.", "The f shell of La is empty in the free atom, so its count is mixed in from other states, and its weight in the filled states depends much on the projection.", "The remaining notes are on the crystal's structure and ground state.", "In our tests on oxides, the gap in r²SCAN with a U missed measured ones by 0.5 eV on average, and was about as often too wide as too narrow.", "r²SCAN+U can choose the wrong magnetic order, or give one to a crystal that really has none."], "caution": "The crystal's structure or ground state is in some doubt; see the notes after the results.", "values": {"filled_shells": {"La 5d": {"electrons_per_atom": 1.2, "centre_eV": -3.98, "lower_mark_eV": -5.6, "upper_mark_eV": -2.5}, "La 4f": {"electrons_per_atom": 0.2, "centre_eV": -3.12, "lower_mark_eV": -5.0, "upper_mark_eV": -1.8}, "V 3d": {"electrons_per_atom": 3.1, "centre_eV": -3.28, "lower_mark_eV": -5.9, "upper_mark_eV": -0.1}, "O 2p": {"electrons_per_atom": 5.1, "centre_eV": -3.75, "lower_mark_eV": -5.6, "upper_mark_eV": -2.3}}, "shares_within_0.3_eV_of_the_valence_band_top_percent": {"V 3d": 73, "O 2p": 22, "Sr 4d": 2, "La 5d": 1, "the rest": 1}, "shares_within_0.3_eV_of_the_conduction_band_bottom_percent": {"V 3d": 75, "O 2p": 18, "Sr 4d": 4, "La 5d": 1, "the rest": 2}, "shares_of_the_highest_filled_state_percent": {"V 3d": 72, "O 2p": 22, "Sr 4d": 5, "La 4f": 1, "the rest": 1}, "shares_of_the_lowest_empty_state_percent": {"V 3d": 75, "O 2p": 16, "Sr 4d": 4, "La 5d": 2, "the rest": 2}}, "structure": {"cell": {"a": 5.45, "b": 5.446, "c": 12.6}, "sites": [["Sr", "2a", 0, 0, 0.0011], ["Sr", "2a", 0, 0, 0.288], ["Sr", "2b", 0.5, 0, 0.5], ["La", "2b", 0.5, 0, 0.7873], ["V", "2a", 0, 0, 0.6396], ["V", "2b", 0.5, 0, 0.1441], ["O", "2a", 0, 0, 0.4891], ["O", "2a", 0, 0, 0.8035], ["O", "2b", 0.5, 0, 0.3083], ["O", "2b", 0.5, 0, 0.9719], ["O", "8f", 0.2516, 0.2475, 0.6458]], "relaxed_in": "r²SCAN+U (U = 1 eV on V)", "starting_structure": "a guess, made by putting other elements into another crystal's structure, and relaxing or resizing it with learned potentials"}, "ground_state": {"method": "r²SCAN+U", "program": "our DFT code", "energy_above_hull_meV_per_atom": 0, "magnetic_order": "antiferromagnetic", "kind_of_order_is_decided_in_this_method": false}, "notes_on_the_results": {"notes": ["The remaining notes are on the crystal's structure and ground state.", "The magnetic order is undecided, since the lowest states are too close to rank with confidence.", "The gap depends on the order: in r²SCAN+U and on the same k-points, another state, with a net moment of 3.0 μB per formula unit, has a gap that is 0.17 eV narrower.", "The electrons with a U may settle in several states, and this is the lowest that a search found in this cell."]}, "run_times": {"this_property": ["Our DFT code, r²SCAN+U single point with density of states, 2 runs (28 atoms, 108 k-points, 500-point k-mesh for the density of states, spin-polarised): 4.9 to 5.9 min each on 16 vCPUs (AMD EPYC).", "Of these, the runs added for the analysis of the shells (methods run: r²SCAN+U) used 94 vCPU-minutes.", "Of these, the runs added for the analysis of the band edges (methods run: r²SCAN+U) used 78 vCPU-minutes.", "A calculation may also rest on runs that weren't added for it."]}}